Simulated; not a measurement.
{"formula": "BaH2Te2O8", "space_group": "P2_1/c", "property": "spin–orbit splittings at the band edges", "method": {"name": "r²SCAN with spin–orbit coupling", "program": "dft", "known_error": "In our tests on 11 semiconductors with no atom heavier than tellurium, r²SCAN's split-off energies were typically 5% under the measured ones (in Carrier and Wei, arXiv:cond-mat/0403409), while its gaps are usually too narrow, and its spin splittings have had only one test against measurement (Sakano et al., arXiv:1205.3005)."}, "notes": ["The bands, and so the gap, were made self-consistent with spin–orbit coupling, with no atom moved.", "The crystal has an inversion, which with time reversal keeps every level twofold, so no band's spins are split.", "Coordinates of k are in the reciprocal axes of the conventional cell.", "The remaining notes are on the crystal's structure and ground state.", "The gap in r²SCAN is typically 20 to 30% too narrow, by our tests."], "structure": {"cell": {"a": 5.064, "b": 15.349, "c": 8.753, "beta": 90.34}, "sites": [["Ba", "4e", 0.2393, 0.1269, 0.3039], ["H", "4e", 0.0994, 0.7097, 0.4755], ["H", "4e", 0.2923, 0.5544, 0.4219], ["Te", "4e", 0.2098, 0.6529, 0.8471], ["Te", "4e", 0.2972, 0.0913, 0.8207], ["O", "4e", 0.0283, 0.6576, 0.6441], ["O", "4e", 0.0699, 0.7311, 0.3705], ["O", "4e", 0.1167, 0.0865, 0.6184], ["O", "4e", 0.1676, 0.5257, 0.349], ["O", "4e", 0.296, 0.644, 0.0488], ["O", "4e", 0.3858, 0.5446, 0.7785], ["O", "4e", 0.4199, 0.1039, 0.0159], ["O", "4e", 0.4715, 0.1999, 0.7457]], "relaxed_in": "r²SCAN", "starting_structure": "a measured one from the Crystallography Open Database"}, "values": {"r²SCAN_gap_without_the_coupling_eV": 3.16, "r²SCAN_gap_with_the_coupling_eV": 3.17, "valence_top_at": "zone-boundary point k = (0.5, 0, 0)", "conduction_bottom_at": "Γ", "valence_spin_splitting_meV": 0, "valence_spin_splitting_coefficient_α_eV_Å": 0, "conduction_spin_splitting_meV": 0, "conduction_spin_splitting_coefficient_α_eV_Å": 0}, "ground_state": {"method": "r²SCAN", "program": "dft", "energy_above_hull_meV_per_atom": 0, "magnetic_order": "none"}, "notes_on_the_results": {"notes": ["Without the coupling, neither edge is a threefold level that lies clear of the other bands, so no split-off energy is given."]}, "run_times": {"this_property": ["r²SCAN+SOC single point with band energies (52 atoms, 16 k-points, with a search for the band edges over many further k-points): 47 s on 16 vCPUs (AMD EPYC)."]}}